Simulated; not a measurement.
{"material": "MoNi₃ on ZnO(10-10)", "family": "contacts to zinc oxide and gallium oxide", "design": {"semiconductor": "ZnO", "face": "(10-10)", "contact": "MoNi3"}, "name": "MoNi₃ on ZnO(10-10)", "semiconductor": "ZnO", "semiconductor_face": "(10-10)", "contact": "MoNi3", "contact_structure": "relaxed from COD 1522820", "contact_space_group": "Pmmn", "spin": "none, so any magnetic order is left out", "terminating_element": null, "segregated_element": null, "method": "Periodic cells of alternating semiconductor and contact, each with two interfaces and its own orientation of the contact, which takes the strain. The learned potential PET-MAD chose each cell's endings and arrangement. Our DFT code then relaxed all but the semiconductor's middle in r²SCAN (PAW, 480 eV). A barrier joins r²SCAN's Fermi level to the bulk's HSE06 band edges through the electrostatic potential in that middle, with spin–orbit coupling in the valence edge. It and the interface energy are means of the cell's two interfaces. The interface energy is against the bulk semiconductor and the strained contact, whose strain energy is the learned potential's, at the chemical potentials given, which are in the middle of any range that is left free, and against the pure element for any added atoms. That with no reservoir has each cell at the potentials that favour it least, of those that the two crystals allow. A relaxation has settled once its forces are under 0.12 eV/Å and the next step promises under 0.03 eV, or once they are under 0.35 eV/Å and two steps have gained under 0.03 eV.", "check_against_measurements": {"summary": "This method failed its comparison with measurements on such contacts. Against published electron barriers of 28 contacts on ZnO and β-Ga₂O₃, it was 0.57 eV off (root mean square), and 0.28 eV too low on average. The difference between two contacts was 0.75 eV off, which is worse than the 0.25 eV of predicting none, as it makes barriers vary with the metal far more than measured ones do. Compounds and interface energies are unchecked. That comparison came before the search was made to favour stoichiometric faces, and a rerun of most of its cases was still worse than predicting none. The calculated gaps of ZnO and β-Ga₂O₃ are only 2.50 and 4.19 eV, against a measured 3.35 (as quoted in Allen's thesis, University of Canterbury, 2008) and 4.88 (as quoted by Mock et al., Physical Review B 96, 245205, 2017), so hole barriers are probably too low. So these values are this method's, and aren't known to be a real contact's.", "properties": {}}, "notes": ["every interface is clean and at 0 K; the search lets the outer 3 to 4 Å of each crystal mix, which for a reactive metal can take up most or all of the contact, as that may be only 11 Å thick", "the search is short and can miss the lowest arrangement, and the barriers have no image lowering or band bending", "the k-mesh is shifted to leave out the zone's centre, so states at a band's very edge aren't sampled; a negative barrier means that the Fermi level lies in the band, and its size is rough", "VASP supplied the band edges' small steps from the k-mesh to the true extrema, and the spin–orbit shift", "in choosing the cells, any more or less O than a stoichiometric face has was priced at whichever end of the semiconductor's range of chemical potentials favours it least"], "caution": "Some of these results are doubtful; see the notes after them.", "electron_barrier_eV": -0.08, "hole_barrier_eV": 2.58, "hse06_band_gap_eV": 2.5, "interface_energy_J_per_m2": 1.63, "interface_energy_with_no_reservoir_J_per_m2": 1.63, "values_are": "means over the cells", "cells_without_a_result": 0, "barrier_standard_error_eV": 0.19, "barrier_standard_error_is": "from the 0.27 eV by which such a contact's cells usually scatter", "chemical_potentials_against_the_elements_eV": {"Zn": -1.64, "O": -1.64, "Mo": -0.11, "Ni": -0.04}, "cells": [{"contact_face": "(100)", "contact_strains_percent": [5.1, -2.4], "area_angstrom2": 67.7, "formula": "Mo21Ni63O72Zn72", "electron_barrier_eV": -0.07, "hole_barrier_eV": 2.57, "interface_energy_J_per_m2": 1.56, "k_mesh": [6, 2, 1], "largest_force_eV_per_angstrom": 0.102, "relaxation_settled": true, "thickest_mixed_layer_angstrom": 0.0, "contact_atoms": 84, "contact_atoms_over_3.6_angstrom_from_the_semiconductors": 60, "structure_from_the_learned_potential": {"lattice_angstrom": [[0.0, 5.226, 0.0], [-12.955, 0.0, 0.0], [-5.375, -2.554, 40.333]], "species": ["Mo", "Ni", "Mo", "Mo", "Ni", "Ni", "Ni", "Ni", "Ni", "Ni", "Ni", "Ni", "Ni", "Ni", "Ni", "Ni", "Ni", "Ni", "Ni", "Ni", "Ni", "Mo", "Mo", "Mo", "O", "O", "Zn", "Zn", "Zn", "Zn", "O", "O", "Zn", "Zn", "O", "O", "O", "O", "Zn", "Zn", "O", "O", "O", "O", "Zn", "Zn", "Zn", "Zn", "Zn", "O", "O", "O", "Zn", "Zn", "O", "Zn", "O", "O", "O", "O", "Zn", "Zn", "Zn", "Zn", "Zn", "O", "Zn", "O", "Zn", "O", "Zn", "O", "Zn", "O", "Zn", "O", "Zn", "O", "Zn", "O", "Zn", "O", "Zn", "O", "Zn", "O", "Zn", "O", "Zn", "O", "Zn", "O", "Zn", "O", "Zn", "O", "Zn", "O", "Zn", "O", "Zn", "O", "Zn", "O", "Zn", "O", "Zn", "O", "Zn", "O", "Zn", "O", "Zn", "O", "Zn", "O", "Zn", "O", "Zn", "O", "Zn", "O", "Zn", "O", "Zn", "O", "Zn", "O", "Zn", "Zn", "Zn", "Zn", "O", "O", "O", "O", "Zn", "O", "Zn", "Zn", "O", "O", "O", "Zn", "Zn", "Zn", "Zn", "Zn", "O", "O", "O", "O", "Zn", "Zn", "O", "O", "O", "O", "Zn", "Zn", "O", "O", "Zn", "Zn", "Zn", "Zn", "O", "O", "Mo", "Mo", "Mo", "Ni", "Ni", "Ni", "Ni", "Ni", "Ni", "Ni", "Ni", "Ni", "Ni", "Ni", "Ni", "Ni", "Ni", "Ni", "Ni", "Mo", "Ni", "Ni", "Mo", "Mo", "Ni", "Ni", "Ni", "Mo", "Mo", "Mo", "Ni", "Ni", "Ni", "Ni", "Ni", "Ni", "Ni", "Ni", "Ni", "Ni", "Ni", "Ni", "Ni", "Ni", "Ni", "Mo", "Mo", "Mo", "Ni", "Ni", "Ni", "Mo", "Mo", "Mo", "Ni", "Ni", "Ni", "Ni", "Ni", "Ni"], "cartesian_positions_angstrom": [[-3.923, 2.862, -16.061], [-6.1, 4.201, -16.085], [-8.22, 2.837, -16.031], [-12.529, 2.849, -16.036], [-1.784, 4.2, -16.069], [-8.239, 0.244, -16.026], [-12.553, 0.251, -16.032], [-10.4, 4.223, -16.01], [-1.771, 1.511, -16.034], [-6.094, 1.487, -16.01], [-3.914, 0.24, -15.972], [-10.371, 1.505, -15.923], [-5.48, 2.91, -14.181], [-1.097, 2.912, -14.184], [-7.566, 4.182, -14.062], [-9.746, 3.002, -14.054], [-11.935, 4.181, -14.029], [-11.928, 1.522, -14.01], [-3.258, 1.598, -14.001], [-7.547, 1.471, -13.994], [-3.258, 4.109, -13.942], [-1.143, 0.229, -13.776], [-5.366, 0.216, -13.761], [-9.748, 0.283, -13.646], [-8.347, 0.713, -12.249], [-11.102, 0.667, -12.229], [-8.294, 2.834, -12.136], [-11.208, 2.812, -12.113], [-4.601, 2.604, -12.076], [-1.881, 2.597, -12.049], [-1.246, 0.49, -11.964], [-5.27, 0.506, -11.957], [-8.106, 0.047, -10.364], [-11.326, 0.032, -10.34], [-8.094, 3.273, -10.295], [-11.344, 3.259, -10.27], [-4.83, 3.134, -10.252], [-1.645, 3.131, -10.227], [-1.583, 5.1, -10.126], [-4.897, 5.103, -10.13], [-9.713, 0.64, -9.384], [-6.531, 0.589, -9.33], [-3.241, 0.526, -9.334], [-12.906, 0.582, -9.323], [-6.506, 2.56, -9.344], [-9.711, 2.614, -9.326], [-12.931, 2.552, -9.318], [-3.245, 2.498, -9.244], [-9.715, 5.232, -7.492], [-6.482, 3.217, -7.502], [-9.714, 3.249, -7.49], [-12.951, 3.215, -7.483], [-6.51, 5.197, -7.439], [-12.926, 5.194, -7.429], [-3.242, 3.198, -7.442], [-3.241, 5.174, -7.402], [-4.874, 0.606, -6.549], [-1.609, 0.605, -6.548], [-8.113, 0.632, -6.542], [-11.317, 0.63, -6.542], [-8.104, 2.61, -6.531], [-11.322, 2.609, -6.528], [-4.884, 2.586, -6.518], [-1.601, 2.585, -6.515], [-4.861, 0.001, -4.65], [-4.86, 3.246, -4.68], [-1.617, 0.001, -4.648], [-1.618, 3.247, -4.678], [-11.332, 0.006, -4.655], [-11.336, 3.251, -4.682], [-8.1, 0.006, -4.656], [-8.096, 3.25, -4.684], [-6.478, 2.62, -3.74], [-6.478, 0.64, -3.74], [-3.239, 2.62, -3.74], [-3.239, 0.64, -3.74], [0.0, 2.62, -3.74], [0.0, 0.64, -3.74], [-9.716, 2.62, -3.74], [-9.716, 0.64, -3.74], [-3.239, 0.008, -1.87], [-3.239, 3.253, -1.87], [0.0, 0.008, -1.87], [0.0, 3.253, -1.87], [-9.716, 0.008, -1.87], [-9.716, 3.253, -1.87], [-6.478, 0.008, -1.87], [-6.478, 3.253, -1.87], [-4.858, 2.62, -0.935], [-4.858, 0.64, -0.935], [-1.619, 2.62, -0.935], [-1.619, 0.64, -0.935], [-11.336, 2.62, -0.935], [-11.336, 0.64, -0.935], [-8.097, 2.62, -0.935], [-8.097, 0.64, -0.935], [-1.619, 0.008, 0.935], [-1.619, 3.253, 0.935], [-11.336, 0.008, 0.935], [-11.336, 3.253, 0.935], [-8.097, 0.008, 0.935], [-8.097, 3.253, 0.935], [-4.858, 0.008, 0.935], [-4.858, 3.253, 0.935], [-3.239, 2.62, 1.87], [-3.239, 0.64, 1.87], [0.0, 2.62, 1.87], [0.0, 0.64, 1.87], [-9.716, 2.62, 1.87], [-9.716, 0.64, 1.87], [-6.478, 2.62, 1.87], [-6.478, 0.64, 1.87], [0.0, 0.008, 3.74], [0.0, 3.253, 3.74], [-9.716, 0.008, 3.74], [-9.716, 3.253, 3.74], [-6.478, 0.008, 3.74], [-6.478, 3.253, 3.74], [-3.239, 0.008, 3.74], [-3.239, 3.253, 3.74], [-1.622, 2.616, 4.651], [-1.621, 0.636, 4.677], [-11.333, 2.616, 4.65], [-11.335, 0.636, 4.676], [-8.093, 2.621, 4.657], [-8.097, 0.639, 4.681], [-4.862, 2.622, 4.658], [-4.858, 0.64, 4.682], [-11.318, 5.203, 6.513], [-1.646, 5.207, 6.517], [-8.084, 5.223, 6.527], [-4.865, 5.228, 6.529], [-4.878, 3.249, 6.544], [-8.076, 3.245, 6.543], [-1.634, 3.226, 6.548], [-11.32, 3.223, 6.548], [-0.0, 2.572, 7.402], [-0.002, 0.597, 7.435], [-9.684, 2.584, 7.432], [-3.27, 2.595, 7.439], [-9.712, 0.605, 7.482], [-6.476, 0.64, 7.489], [-3.244, 0.614, 7.495], [-6.477, 2.623, 7.499], [-0.007, 5.131, 9.241], [-9.696, 5.163, 9.315], [-6.465, 5.226, 9.321], [-3.263, 5.191, 9.34], [-3.294, 3.221, 9.326], [-9.657, 3.194, 9.326], [-12.953, 3.159, 9.329], [-6.485, 3.253, 9.397], [-1.656, 2.518, 10.128], [-11.299, 2.506, 10.129], [-11.358, 0.538, 10.219], [-1.59, 0.549, 10.243], [-8.101, 0.624, 10.269], [-4.854, 0.677, 10.284], [-8.089, 2.633, 10.351], [-4.863, 2.676, 10.364], [-2.034, 3.156, 11.95], [-10.941, 3.143, 11.955], [-11.605, 5.232, 12.039], [-1.358, 5.252, 12.069], [-7.969, 0.225, 12.111], [-5.055, 0.261, 12.13], [-5.122, 3.364, 12.238], [-7.927, 2.999, 12.342], [-6.469, 2.952, 13.675], [-2.112, 2.88, 13.756], [-10.855, 2.908, 13.771], [-0.004, 1.556, 13.933], [-8.662, 1.656, 13.964], [-0.007, 4.266, 13.99], [-4.276, 4.142, 13.986], [-8.67, 4.212, 14.011], [-4.318, 1.61, 14.06], [-6.492, 0.376, 14.046], [-10.793, 0.364, 14.158], [-2.22, 0.358, 14.175], [-7.118, 4.173, 15.936], [-0.654, 2.915, 15.969], [-7.133, 1.669, 15.976], [-2.834, 4.16, 16.009], [-9.294, 2.921, 16.009], [-11.465, 4.194, 16.018], [-4.974, 2.914, 16.025], [-9.264, 0.319, 15.999], [-11.481, 1.648, 16.049], [-2.842, 1.647, 16.081], [-4.96, 0.281, 16.032], [-0.665, 0.312, 16.055], [-8.544, 1.628, 18.079], [-12.874, 1.628, 18.103], [-4.24, 1.617, 18.111], [-6.379, 2.922, 18.063], [-10.689, 2.923, 18.086], [-2.05, 2.923, 18.093], [-8.541, 4.219, 18.07], [-12.868, 4.213, 18.095], [-4.229, 4.212, 18.102], [-6.42, 0.303, 18.065], [-10.735, 0.306, 18.081], [-2.103, 0.296, 18.096], [-7.145, 1.606, 20.147], [-11.463, 1.609, 20.162], [-2.826, 1.608, 20.172], [-7.148, 4.231, 20.148], [-11.466, 4.23, 20.16], [-2.83, 4.23, 20.173], [-9.278, 2.921, 20.153], [-0.647, 2.919, 20.174], [-4.965, 2.919, 20.157], [-9.322, 0.307, 20.146], [-0.69, 0.305, 20.171], [-5.007, 0.304, 20.166], [-8.555, 1.625, 22.216], [-12.877, 1.618, 22.221], [-4.229, 1.626, 22.23], [-6.373, 2.921, 22.227], [-10.685, 2.924, 22.239], [-2.061, 2.924, 22.263], [-8.55, 4.215, 22.225], [-12.865, 4.212, 22.229], [-4.221, 4.214, 22.242], [-6.418, 0.302, 22.232], [-10.736, 0.297, 22.23], [-2.102, 0.3, 22.263]]}, "structure_relaxed_in_r2scan": {"lattice_angstrom": [[0.0, 5.226, 0.0], [-12.955, 0.0, 0.0], [-5.376, -2.563, 40.352]], "species": ["Mo", "Ni", "Mo", "Mo", "Ni", "Ni", "Ni", "Ni", "Ni", "Ni", "Ni", "Ni", "Ni", "Ni", "Ni", "Ni", "Ni", "Ni", "Ni", "Ni", "Ni", "Mo", "Mo", "Mo", "O", "O", "Zn", "Zn", "Zn", "Zn", "O", "O", "Zn", "Zn", "O", "O", "O", "O", "Zn", "Zn", "O", "O", "O", "O", "Zn", "Zn", "Zn", "Zn", "Zn", "O", "O", "O", "Zn", "Zn", "O", "Zn", "O", "O", "O", "O", "Zn", "Zn", "Zn", "Zn", "Zn", "O", "Zn", "O", "Zn", "O", "Zn", "O", "Zn", "O", "Zn", "O", "Zn", "O", "Zn", "O", "Zn", "O", "Zn", "O", "Zn", "O", "Zn", "O", "Zn", "O", "Zn", "O", "Zn", "O", "Zn", "O", "Zn", "O", "Zn", "O", "Zn", "O", "Zn", "O", "Zn", "O", "Zn", "O", "Zn", "O", "Zn", "O", "Zn", "O", "Zn", "O", "Zn", "O", "Zn", "O", "Zn", "O", "Zn", "O", "Zn", "O", "Zn", "O", "Zn", "Zn", "Zn", "Zn", "O", "O", "O", "O", "Zn", "O", "Zn", "Zn", "O", "O", "O", "Zn", "Zn", "Zn", "Zn", "Zn", "O", "O", "O", "O", "Zn", "Zn", "O", "O", "O", "O", "Zn", "Zn", "O", "O", "Zn", "Zn", "Zn", "Zn", "O", "O", "Mo", "Mo", "Mo", "Ni", "Ni", "Ni", "Ni", "Ni", "Ni", "Ni", "Ni", "Ni", "Ni", "Ni", "Ni", "Ni", "Ni", "Ni", "Ni", "Mo", "Ni", "Ni", "Mo", "Mo", "Ni", "Ni", "Ni", "Mo", "Mo", "Mo", "Ni", "Ni", "Ni", "Ni", "Ni", "Ni", "Ni", "Ni", "Ni", "Ni", "Ni", "Ni", "Ni", "Ni", "Ni", "Mo", "Mo", "Mo", "Ni", "Ni", "Ni", "Mo", "Mo", "Mo", "Ni", "Ni", "Ni", "Ni", "Ni", "Ni"], "cartesian_positions_angstrom": [[-3.943, 2.875, -16.083], [-6.092, 4.235, -16.084], [-8.227, 2.86, -16.06], [-12.534, 2.865, -16.062], [-1.784, 4.215, -16.082], [-8.23, 0.251, -16.035], [-12.552, 0.251, -16.026], [-10.398, 4.243, -16.011], [-1.756, 1.516, -16.027], [-6.081, 1.488, -16.02], [-3.913, 0.254, -15.936], [-10.367, 1.506, -15.932], [-5.505, 2.915, -14.18], [-1.104, 2.934, -14.173], [-7.564, 4.196, -14.071], [-9.745, 3.014, -14.064], [-11.941, 4.179, -14.033], [-11.945, 1.545, -14.035], [-3.252, 1.606, -13.999], [-7.566, 1.492, -14.031], [-3.265, 4.117, -13.956], [-1.157, 0.222, -13.76], [-5.384, 0.227, -13.74], [-9.762, 0.287, -13.64], [-8.375, 0.722, -12.226], [-11.101, 0.694, -12.212], [-8.292, 2.831, -12.162], [-11.203, 2.804, -12.137], [-4.572, 2.605, -12.098], [-1.864, 2.566, -12.045], [-1.228, 0.525, -11.934], [-5.262, 0.529, -11.932], [-8.106, 0.048, -10.386], [-11.326, 0.036, -10.362], [-8.092, 3.27, -10.307], [-11.343, 3.261, -10.284], [-4.83, 3.139, -10.262], [-1.637, 3.135, -10.224], [-1.581, 5.103, -10.141], [-4.895, 5.108, -10.142], [-9.713, 0.639, -9.378], [-6.536, 0.589, -9.325], [-3.239, 0.53, -9.326], [-12.9, 0.582, -9.313], [-6.504, 2.559, -9.361], [-9.709, 2.613, -9.343], [-12.923, 2.551, -9.327], [-3.245, 2.505, -9.255], [-9.714, 5.229, -7.506], [-6.482, 3.215, -7.501], [-9.713, 3.246, -7.492], [-12.949, 3.214, -7.477], [-6.512, 5.195, -7.451], [-12.922, 5.192, -7.438], [-3.242, 3.197, -7.439], [-3.24, 5.174, -7.414], [-4.874, 0.604, -6.546], [-1.608, 0.604, -6.543], [-8.114, 0.628, -6.536], [-11.314, 0.628, -6.536], [-8.103, 2.606, -6.539], [-11.32, 2.605, -6.534], [-4.885, 2.584, -6.525], [-1.6, 2.583, -6.521], [-4.861, -0.001, -4.658], [-4.86, 3.245, -4.676], [-1.617, -0.001, -4.656], [-1.619, 3.246, -4.673], [-11.331, 0.004, -4.662], [-11.335, 3.249, -4.677], [-8.101, 0.004, -4.663], [-8.096, 3.249, -4.681], [-6.478, 2.62, -3.74], [-6.478, 0.64, -3.74], [-3.239, 2.62, -3.74], [-3.239, 0.64, -3.74], [0.0, 2.62, -3.74], [0.0, 0.64, -3.74], [-9.716, 2.62, -3.74], [-9.716, 0.64, -3.74], [-3.239, 0.008, -1.87], [-3.239, 3.253, -1.87], [0.0, 0.008, -1.87], [0.0, 3.253, -1.87], [-9.716, 0.008, -1.87], [-9.716, 3.253, -1.87], [-6.478, 0.008, -1.87], [-6.478, 3.253, -1.87], [-4.858, 2.62, -0.935], [-4.858, 0.64, -0.935], [-1.619, 2.62, -0.935], [-1.619, 0.64, -0.935], [-11.336, 2.62, -0.935], [-11.336, 0.64, -0.935], [-8.097, 2.62, -0.935], [-8.097, 0.64, -0.935], [-1.619, 0.008, 0.935], [-1.619, 3.253, 0.935], [-11.336, 0.008, 0.935], [-11.336, 3.253, 0.935], [-8.097, 0.008, 0.935], [-8.097, 3.253, 0.935], [-4.858, 0.008, 0.935], [-4.858, 3.253, 0.935], [-3.239, 2.62, 1.87], [-3.239, 0.64, 1.87], [0.0, 2.62, 1.87], [0.0, 0.64, 1.87], [-9.716, 2.62, 1.87], [-9.716, 0.64, 1.87], [-6.478, 2.62, 1.87], [-6.478, 0.64, 1.87], [0.0, 0.008, 3.74], [0.0, 3.253, 3.74], [-9.716, 0.008, 3.74], [-9.716, 3.253, 3.74], [-6.478, 0.008, 3.74], [-6.478, 3.253, 3.74], [-3.239, 0.008, 3.74], [-3.239, 3.253, 3.74], [-1.622, 2.614, 4.658], [-1.621, 0.635, 4.674], [-11.333, 2.613, 4.655], [-11.335, 0.634, 4.671], [-8.092, 2.617, 4.661], [-8.097, 0.638, 4.675], [-4.862, 2.618, 4.664], [-4.857, 0.638, 4.679], [-11.316, 5.201, 6.519], [-1.647, 5.204, 6.522], [-8.079, 5.22, 6.531], [-4.864, 5.224, 6.538], [-4.878, 3.247, 6.536], [-8.072, 3.244, 6.533], [-1.635, 3.224, 6.544], [-11.322, 3.222, 6.541], [-0.001, 2.57, 7.411], [-0.003, 0.594, 7.434], [-9.681, 2.584, 7.434], [-3.273, 2.591, 7.448], [-9.708, 0.606, 7.473], [-6.475, 0.638, 7.491], [-3.243, 0.612, 7.497], [-6.475, 2.621, 7.508], [-0.006, 5.133, 9.25], [-9.684, 5.168, 9.322], [-6.467, 5.231, 9.34], [-3.264, 5.187, 9.358], [-3.297, 3.217, 9.32], [-9.654, 3.201, 9.308], [-12.954, 3.159, 9.321], [-6.478, 3.258, 9.382], [-1.656, 2.516, 10.137], [-11.296, 2.506, 10.132], [-11.351, 0.539, 10.213], [-1.59, 0.547, 10.255], [-8.103, 0.646, 10.286], [-4.853, 0.674, 10.301], [-8.088, 2.65, 10.364], [-4.864, 2.676, 10.384], [-2.028, 3.167, 11.924], [-10.922, 3.168, 11.914], [-11.576, 5.2, 12.035], [-1.325, 5.243, 12.09], [-7.974, 0.21, 12.136], [-5.052, 0.239, 12.155], [-5.128, 3.361, 12.219], [-7.873, 3.256, 12.231], [-6.502, 2.948, 13.651], [-2.128, 2.886, 13.734], [-10.861, 2.88, 13.742], [-0.01, 1.554, 13.949], [-8.678, 1.613, 14.024], [0.003, 4.264, 13.986], [-4.305, 4.154, 14.029], [-8.69, 4.208, 14.03], [-4.318, 1.625, 14.056], [-6.496, 0.416, 14.058], [-10.801, 0.374, 14.155], [-2.249, 0.35, 14.172], [-7.112, 4.161, 15.932], [-0.655, 2.918, 15.933], [-7.138, 1.677, 15.995], [-2.823, 4.153, 16.016], [-9.295, 2.914, 16.012], [-11.454, 4.183, 16.011], [-4.97, 2.91, 16.024], [-9.276, 0.301, 16.05], [-11.48, 1.651, 16.066], [-2.835, 1.676, 16.069], [-4.968, 0.299, 16.049], [-0.686, 0.312, 16.072], [-8.554, 1.614, 18.089], [-12.886, 1.615, 18.101], [-4.247, 1.605, 18.108], [-6.373, 2.92, 18.072], [-10.689, 2.924, 18.09], [-2.044, 2.924, 18.097], [-8.546, 4.224, 18.08], [-12.877, 4.228, 18.089], [-4.237, 4.226, 18.099], [-6.431, 0.3, 18.081], [-10.742, 0.303, 18.108], [-2.113, 0.303, 18.106], [-7.138, 1.625, 20.161], [-11.457, 1.633, 20.168], [-2.818, 1.63, 20.18], [-7.138, 4.207, 20.16], [-11.459, 4.205, 20.168], [-2.821, 4.206, 20.182], [-9.27, 2.92, 20.164], [-0.642, 2.921, 20.18], [-4.958, 2.919, 20.164], [-9.309, 0.302, 20.165], [-0.678, 0.304, 20.175], [-4.994, 0.302, 20.171], [-8.564, 1.616, 22.237], [-12.883, 1.61, 22.236], [-4.238, 1.612, 22.246], [-6.368, 2.924, 22.243], [-10.676, 2.925, 22.248], [-2.059, 2.922, 22.269], [-8.555, 4.228, 22.249], [-12.871, 4.224, 22.246], [-4.228, 4.228, 22.26], [-6.423, 0.303, 22.232], [-10.745, 0.302, 22.236], [-2.111, 0.302, 22.261]]}}, {"contact_face": "(001)", "contact_strains_percent": [5.1, 2.9], "area_angstrom2": 67.7, "formula": "Mo18Ni54O72Zn72", "electron_barrier_eV": -0.08, "hole_barrier_eV": 2.58, "interface_energy_J_per_m2": 1.69, "k_mesh": [6, 2, 1], "largest_force_eV_per_angstrom": 0.101, "relaxation_settled": true, "thickest_mixed_layer_angstrom": 0.0, "contact_atoms": 72, "contact_atoms_over_3.6_angstrom_from_the_semiconductors": 48, "structure_from_the_learned_potential": {"lattice_angstrom": [[0.0, 5.226, 0.0], [-12.955, 0.0, 0.0], [-6.47, 0.012, 38.78]], "species": ["Mo", "Mo", "Mo", "Ni", "Ni", "Ni", "Ni", "Ni", "Ni", "Ni", "Ni", "Ni", "Ni", "Ni", "Ni", "Ni", "Ni", "Ni", "Ni", "Ni", "Ni", "Mo", "Mo", "Mo", "Zn", "Zn", "O", "O", "Zn", "Zn", "O", "O", "O", "O", "Zn", "Zn", "O", "O", "Zn", "Zn", "Zn", "O", "Zn", "Zn", "O", "O", "O", "Zn", "O", "Zn", "O", "O", "Zn", "Zn", "O", "Zn", "O", "O", "O", "O", "Zn", "Zn", "Zn", "Zn", "Zn", "O", "Zn", "O", "Zn", "O", "Zn", "O", "Zn", "O", "Zn", "O", "Zn", "O", "Zn", "O", "Zn", "O", "Zn", "O", "Zn", "O", "Zn", "O", "Zn", "O", "Zn", "O", "Zn", "O", "Zn", "O", "Zn", "O", "Zn", "O", "Zn", "O", "Zn", "O", "Zn", "O", "Zn", "O", "Zn", "O", "Zn", "O", "Zn", "O", "Zn", "O", "Zn", "O", "Zn", "O", "Zn", "O", "Zn", "O", "Zn", "O", "Zn", "O", "Zn", "Zn", "Zn", "Zn", "O", "O", "O", "O", "Zn", "O", "Zn", "Zn", "O", "O", "Zn", "O", "Zn", "O", "O", "O", "Zn", "Zn", "O", "Zn", "Zn", "Zn", "O", "O", "Zn", "Zn", "O", "O", "O", "O", "Zn", "Zn", "O", "O", "Zn", "Zn", "Mo", "Mo", "Mo", "Ni", "Ni", "Ni", "Ni", "Ni", "Ni", "Ni", "Ni", "Ni", "Ni", "Ni", "Ni", "Ni", "Ni", "Ni", "Ni", "Ni", "Ni", "Mo", "Mo", "Mo", "Mo", "Mo", "Mo", "Ni", "Ni", "Ni", "Ni", "Ni", "Ni", "Ni", "Ni", "Ni", "Ni", "Ni", "Ni", "Ni", "Ni", "Ni", "Ni", "Ni", "Ni", "Mo", "Mo", "Mo"], "cartesian_positions_angstrom": [[-9.728, 3.114, -16.539], [-5.404, 3.121, -16.498], [-1.097, 3.122, -16.498], [-1.081, 0.499, -16.492], [-5.42, 0.499, -16.49], [-9.727, 0.524, -16.475], [-7.606, 4.439, -15.913], [-11.848, 4.439, -15.913], [-11.848, 1.792, -15.874], [-7.609, 1.791, -15.871], [-3.249, 4.52, -15.756], [-3.251, 1.738, -15.745], [-1.066, 1.772, -14.424], [-5.435, 1.773, -14.423], [-1.096, 4.438, -14.378], [-5.405, 4.436, -14.377], [-9.729, 4.445, -14.336], [-9.726, 1.818, -14.235], [-12.048, 3.166, -13.961], [-7.408, 3.168, -13.958], [-3.248, 3.154, -13.858], [-7.592, 0.457, -13.661], [-11.862, 0.461, -13.661], [-3.25, 0.549, -13.391], [-1.259, 2.939, -12.323], [-5.232, 2.934, -12.32], [-1.834, 0.646, -12.189], [-4.671, 0.657, -12.19], [-11.004, 2.623, -12.013], [-8.428, 2.614, -12.001], [-11.689, 0.581, -11.854], [-7.76, 0.58, -11.851], [-1.557, 3.242, -10.428], [-4.926, 3.244, -10.426], [-4.865, 5.228, -10.306], [-1.62, 5.227, -10.303], [-11.289, 3.161, -10.193], [-8.145, 3.161, -10.185], [-11.368, 5.116, -10.047], [-8.07, 5.115, -10.043], [-3.242, 2.621, -9.512], [-3.243, 0.638, -9.409], [-0.038, 2.56, -9.342], [-6.441, 2.561, -9.336], [-0.064, 0.592, -9.288], [-6.419, 0.593, -9.286], [-9.719, 0.547, -9.259], [-9.72, 2.511, -9.182], [-3.239, 3.234, -7.621], [-3.24, 5.223, -7.52], [-0.018, 3.217, -7.499], [-6.46, 3.217, -7.494], [-0.041, 5.194, -7.404], [-6.439, 5.195, -7.402], [-9.718, 3.209, -7.384], [-9.718, 5.178, -7.344], [-11.364, 0.611, -6.526], [-8.073, 0.612, -6.526], [-4.82, 0.631, -6.541], [-1.66, 0.631, -6.541], [-1.667, 2.612, -6.567], [-4.811, 2.612, -6.566], [-11.381, 2.59, -6.506], [-8.054, 2.59, -6.506], [-4.852, 0.003, -4.656], [-4.853, 3.244, -4.707], [-1.626, 0.002, -4.657], [-1.624, 3.244, -4.708], [-11.339, -0.002, -4.634], [-11.34, 3.248, -4.668], [-8.094, -0.002, -4.634], [-8.093, 3.248, -4.668], [-6.478, 2.62, -3.74], [-6.478, 0.64, -3.74], [-3.239, 2.62, -3.74], [-3.239, 0.64, -3.74], [0.0, 2.62, -3.74], [0.0, 0.64, -3.74], [-9.716, 2.62, -3.74], [-9.716, 0.64, -3.74], [-3.239, 0.008, -1.87], [-3.239, 3.253, -1.87], [0.0, 0.008, -1.87], [0.0, 3.253, -1.87], [-9.716, 0.008, -1.87], [-9.716, 3.253, -1.87], [-6.478, 0.008, -1.87], [-6.478, 3.253, -1.87], [-4.858, 2.62, -0.935], [-4.858, 0.64, -0.935], [-1.619, 2.62, -0.935], [-1.619, 0.64, -0.935], [-11.336, 2.62, -0.935], [-11.336, 0.64, -0.935], [-8.097, 2.62, -0.935], [-8.097, 0.64, -0.935], [-1.619, 0.008, 0.935], [-1.619, 3.253, 0.935], [-11.336, 0.008, 0.935], [-11.336, 3.253, 0.935], [-8.097, 0.008, 0.935], [-8.097, 3.253, 0.935], [-4.858, 0.008, 0.935], [-4.858, 3.253, 0.935], [-3.239, 2.62, 1.87], [-3.239, 0.64, 1.87], [0.0, 2.62, 1.87], [0.0, 0.64, 1.87], [-9.716, 2.62, 1.87], [-9.716, 0.64, 1.87], [-6.478, 2.62, 1.87], [-6.478, 0.64, 1.87], [0.0, 0.008, 3.74], [0.0, 3.253, 3.74], [-9.716, 0.008, 3.74], [-9.716, 3.253, 3.74], [-6.478, 0.008, 3.74], [-6.478, 3.253, 3.74], [-3.239, 0.008, 3.74], [-3.239, 3.253, 3.74], [-1.625, 2.618, 4.658], [-1.624, 0.633, 4.706], [-11.339, 2.613, 4.636], [-11.34, 0.637, 4.668], [-8.094, 2.613, 4.636], [-8.093, 0.637, 4.667], [-4.852, 2.617, 4.657], [-4.854, 0.633, 4.705], [-8.054, 5.21, 6.507], [-11.38, 5.21, 6.507], [-4.811, 5.231, 6.565], [-1.665, 5.231, 6.567], [-4.818, 3.25, 6.538], [-1.657, 3.25, 6.539], [-8.07, 3.231, 6.525], [-11.361, 3.232, 6.525], [-9.715, 2.576, 7.347], [-9.717, 0.606, 7.384], [-6.437, 2.592, 7.404], [-0.038, 2.592, 7.405], [-6.459, 0.613, 7.494], [-0.018, 0.613, 7.498], [-3.238, 2.618, 7.517], [-3.239, 0.629, 7.617], [-9.717, 5.14, 9.186], [-9.715, 3.175, 9.259], [-6.414, 3.218, 9.284], [-0.06, 3.219, 9.286], [-6.44, 5.187, 9.338], [-0.034, 5.188, 9.344], [-3.24, 3.264, 9.401], [-3.238, 5.246, 9.509], [-8.065, 2.519, 10.045], [-11.364, 2.52, 10.048], [-8.143, 0.564, 10.188], [-11.286, 0.565, 10.194], [-1.618, 2.628, 10.297], [-4.859, 2.629, 10.303], [-4.922, 0.644, 10.426], [-1.555, 0.643, 10.427], [-7.747, 3.206, 11.853], [-11.683, 3.205, 11.856], [-8.424, 5.243, 12.006], [-10.997, 0.027, 12.016], [-1.83, 3.271, 12.179], [-4.659, 3.281, 12.183], [-5.218, 0.334, 12.32], [-1.259, 0.342, 12.322], [-3.24, 3.174, 13.383], [-11.86, 3.086, 13.66], [-7.584, 3.081, 13.66], [-3.241, 0.551, 13.858], [-7.396, 0.564, 13.958], [-12.045, 0.564, 13.962], [-9.72, 4.441, 14.232], [-9.722, 1.841, 14.333], [-5.396, 1.831, 14.376], [-1.089, 1.835, 14.378], [-5.425, 4.394, 14.423], [-1.06, 4.395, 14.423], [-3.243, 4.366, 15.748], [-3.24, 1.921, 15.754], [-7.598, 4.415, 15.872], [-11.838, 4.416, 15.874], [-11.838, 1.838, 15.914], [-7.598, 1.837, 15.912], [-9.718, 3.147, 16.476], [-5.411, 3.122, 16.494], [-1.072, 3.123, 16.496], [-5.396, 0.52, 16.499], [-1.089, 0.521, 16.5], [-9.719, 0.511, 16.539], [-11.877, 3.139, 17.995], [-3.241, 3.136, 17.915], [-7.56, 3.139, 17.994], [-11.884, 0.512, 18.006], [-3.243, 0.518, 17.902], [-7.555, 0.511, 18.005], [-9.719, 4.431, 18.696], [-1.087, 4.431, 18.648], [-5.395, 4.43, 18.647], [-9.72, 1.833, 18.685], [-1.086, 1.834, 18.645], [-5.399, 1.834, 18.644], [-11.873, 1.817, 20.133], [-3.242, 1.818, 20.083], [-7.566, 1.817, 20.132], [-11.877, 4.449, 20.136], [-3.243, 4.448, 20.095], [-7.564, 4.448, 20.135], [-9.722, 3.13, 20.88], [-1.079, 3.124, 20.775], [-5.408, 3.124, 20.774], [-9.72, 0.524, 20.866], [-1.084, 0.527, 20.788], [-5.401, 0.527, 20.786]]}, "structure_relaxed_in_r2scan": {"lattice_angstrom": [[0.0, 5.226, 0.0], [-12.955, 0.0, 0.0], [-6.47, 0.003, 38.739]], "species": ["Mo", "Mo", "Mo", "Ni", "Ni", "Ni", "Ni", "Ni", "Ni", "Ni", "Ni", "Ni", "Ni", "Ni", "Ni", "Ni", "Ni", "Ni", "Ni", "Ni", "Ni", "Mo", "Mo", "Mo", "Zn", "Zn", "O", "O", "Zn", "Zn", "O", "O", "O", "O", "Zn", "Zn", "O", "O", "Zn", "Zn", "Zn", "O", "Zn", "Zn", "O", "O", "O", "Zn", "O", "Zn", "O", "O", "Zn", "Zn", "O", "Zn", "O", "O", "O", "O", "Zn", "Zn", "Zn", "Zn", "Zn", "O", "Zn", "O", "Zn", "O", "Zn", "O", "Zn", "O", "Zn", "O", "Zn", "O", "Zn", "O", "Zn", "O", "Zn", "O", "Zn", "O", "Zn", "O", "Zn", "O", "Zn", "O", "Zn", "O", "Zn", "O", "Zn", "O", "Zn", "O", "Zn", "O", "Zn", "O", "Zn", "O", "Zn", "O", "Zn", "O", "Zn", "O", "Zn", "O", "Zn", "O", "Zn", "O", "Zn", "O", "Zn", "O", "Zn", "O", "Zn", "O", "Zn", "O", "Zn", "Zn", "Zn", "Zn", "O", "O", "O", "O", "Zn", "O", "Zn", "Zn", "O", "O", "Zn", "O", "Zn", "O", "O", "O", "Zn", "Zn", "O", "Zn", "Zn", "Zn", "O", "O", "Zn", "Zn", "O", "O", "O", "O", "Zn", "Zn", "O", "O", "Zn", "Zn", "Mo", "Mo", "Mo", "Ni", "Ni", "Ni", "Ni", "Ni", "Ni", "Ni", "Ni", "Ni", "Ni", "Ni", "Ni", "Ni", "Ni", "Ni", "Ni", "Ni", "Ni", "Mo", "Mo", "Mo", "Mo", "Mo", "Mo", "Ni", "Ni", "Ni", "Ni", "Ni", "Ni", "Ni", "Ni", "Ni", "Ni", "Ni", "Ni", "Ni", "Ni", "Ni", "Ni", "Ni", "Ni", "Mo", "Mo", "Mo"], "cartesian_positions_angstrom": [[-9.727, 3.136, -16.538], [-5.415, 3.137, -16.506], [-1.084, 3.138, -16.507], [-1.08, 0.507, -16.468], [-5.42, 0.507, -16.467], [-9.727, 0.545, -16.449], [-7.613, 4.444, -15.913], [-11.841, 4.444, -15.913], [-11.839, 1.82, -15.879], [-7.616, 1.819, -15.879], [-3.25, 4.516, -15.787], [-3.25, 1.766, -15.767], [-1.076, 1.78, -14.431], [-5.423, 1.78, -14.429], [-1.112, 4.447, -14.368], [-5.386, 4.445, -14.367], [-9.727, 4.473, -14.346], [-9.726, 1.828, -14.208], [-12.085, 3.172, -13.945], [-7.37, 3.173, -13.945], [-3.247, 3.187, -13.841], [-7.595, 0.47, -13.682], [-11.859, 0.472, -13.682], [-3.248, 0.568, -13.437], [-1.307, 2.882, -12.322], [-5.184, 2.882, -12.32], [-1.847, 0.726, -12.158], [-4.649, 0.73, -12.158], [-11.018, 2.597, -12.028], [-8.418, 2.593, -12.021], [-11.723, 0.588, -11.855], [-7.725, 0.584, -11.855], [-1.559, 3.251, -10.422], [-4.925, 3.252, -10.421], [-4.858, 5.241, -10.341], [-1.626, 5.241, -10.341], [-11.288, 3.153, -10.205], [-8.149, 3.152, -10.2], [-11.374, 5.111, -10.085], [-8.066, 5.11, -10.082], [-3.242, 2.618, -9.522], [-3.242, 0.64, -9.394], [-0.04, 2.559, -9.353], [-6.442, 2.559, -9.35], [-0.067, 0.59, -9.29], [-6.418, 0.59, -9.289], [-9.72, 0.541, -9.275], [-9.72, 2.509, -9.192], [-3.24, 3.232, -7.613], [-3.24, 5.22, -7.528], [-0.016, 3.215, -7.496], [-6.464, 3.215, -7.494], [-0.044, 5.194, -7.422], [-6.437, 5.194, -7.42], [-9.718, 3.205, -7.387], [-9.718, 5.178, -7.37], [-11.361, 0.609, -6.528], [-8.075, 0.609, -6.528], [-4.823, 0.628, -6.535], [-1.658, 0.627, -6.535], [-1.666, 2.608, -6.573], [-4.814, 2.608, -6.572], [-11.38, 2.586, -6.511], [-8.056, 2.587, -6.511], [-4.852, 0.001, -4.664], [-4.854, 3.242, -4.701], [-1.626, 0.001, -4.664], [-1.623, 3.242, -4.702], [-11.339, -0.002, -4.646], [-11.339, 3.247, -4.665], [-8.093, -0.002, -4.646], [-8.094, 3.247, -4.665], [-6.478, 2.62, -3.74], [-6.478, 0.64, -3.74], [-3.239, 2.62, -3.74], [-3.239, 0.64, -3.74], [0.0, 2.62, -3.74], [0.0, 0.64, -3.74], [-9.716, 2.62, -3.74], [-9.716, 0.64, -3.74], [-3.239, 0.008, -1.87], [-3.239, 3.253, -1.87], [0.0, 0.008, -1.87], [0.0, 3.253, -1.87], [-9.716, 0.008, -1.87], [-9.716, 3.253, -1.87], [-6.478, 0.008, -1.87], [-6.478, 3.253, -1.87], [-4.858, 2.62, -0.935], [-4.858, 0.64, -0.935], [-1.619, 2.62, -0.935], [-1.619, 0.64, -0.935], [-11.336, 2.62, -0.935], [-11.336, 0.64, -0.935], [-8.097, 2.62, -0.935], [-8.097, 0.64, -0.935], [-1.619, 0.008, 0.935], [-1.619, 3.253, 0.935], [-11.336, 0.008, 0.935], [-11.336, 3.253, 0.935], [-8.097, 0.008, 0.935], [-8.097, 3.253, 0.935], [-4.858, 0.008, 0.935], [-4.858, 3.253, 0.935], [-3.239, 2.62, 1.87], [-3.239, 0.64, 1.87], [0.0, 2.62, 1.87], [0.0, 0.64, 1.87], [-9.716, 2.62, 1.87], [-9.716, 0.64, 1.87], [-6.478, 2.62, 1.87], [-6.478, 0.64, 1.87], [0.0, 0.008, 3.74], [0.0, 3.253, 3.74], [-9.716, 0.008, 3.74], [-9.716, 3.253, 3.74], [-6.478, 0.008, 3.74], [-6.478, 3.253, 3.74], [-3.239, 0.008, 3.74], [-3.239, 3.253, 3.74], [-1.626, 2.615, 4.665], [-1.623, 0.631, 4.702], [-11.339, 2.612, 4.647], [-11.339, 0.636, 4.665], [-8.093, 2.612, 4.647], [-8.093, 0.636, 4.665], [-4.852, 2.615, 4.664], [-4.854, 0.631, 4.701], [-8.055, 5.205, 6.512], [-11.378, 5.205, 6.512], [-4.813, 5.226, 6.573], [-1.664, 5.226, 6.574], [-4.821, 3.245, 6.534], [-1.655, 3.245, 6.535], [-8.073, 3.227, 6.528], [-11.359, 3.227, 6.528], [-9.716, 2.572, 7.372], [-9.716, 0.6, 7.388], [-6.435, 2.588, 7.422], [-0.042, 2.588, 7.423], [-6.462, 0.609, 7.494], [-0.014, 0.609, 7.497], [-3.238, 2.614, 7.528], [-3.238, 0.626, 7.612], [-9.717, 5.133, 9.195], [-9.716, 3.164, 9.277], [-6.414, 3.213, 9.29], [-0.062, 3.212, 9.291], [-6.439, 5.182, 9.352], [-0.036, 5.182, 9.355], [-3.239, 3.261, 9.392], [-3.239, 5.239, 9.522], [-8.062, 2.509, 10.085], [-11.37, 2.51, 10.088], [-8.146, 0.55, 10.203], [-11.285, 0.551, 10.208], [-1.623, 2.638, 10.342], [-4.854, 2.638, 10.342], [-4.921, 0.649, 10.421], [-1.556, 0.648, 10.422], [-7.718, 3.208, 11.858], [-11.719, 3.21, 11.859], [-8.412, 5.219, 12.026], [-11.013, -0.003, 12.031], [-1.842, 3.347, 12.158], [-4.64, 3.352, 12.158], [-5.174, 0.276, 12.322], [-1.306, 0.276, 12.323], [-3.242, 3.189, 13.441], [-11.851, 3.092, 13.686], [-7.587, 3.09, 13.685], [-3.241, 0.581, 13.845], [-7.361, 0.566, 13.95], [-12.079, 0.567, 13.95], [-9.718, 4.448, 14.213], [-9.72, 1.868, 14.35], [-5.379, 1.839, 14.371], [-1.105, 1.841, 14.372], [-5.415, 4.399, 14.434], [-1.07, 4.4, 14.434], [-3.242, 4.385, 15.773], [-3.242, 1.91, 15.793], [-7.608, 4.438, 15.884], [-11.832, 4.438, 15.885], [-11.833, 1.837, 15.919], [-7.606, 1.837, 15.919], [-9.72, 3.164, 16.456], [-5.412, 3.126, 16.473], [-1.073, 3.127, 16.473], [-5.408, 0.531, 16.512], [-1.076, 0.531, 16.512], [-9.72, 0.529, 16.544], [-11.878, 3.145, 17.98], [-3.243, 3.141, 17.911], [-7.561, 3.144, 17.98], [-11.889, 0.519, 18.0], [-3.242, 0.523, 17.9], [-7.55, 0.519, 17.999], [-9.72, 4.425, 18.671], [-1.092, 4.425, 18.625], [-5.392, 4.425, 18.625], [-9.72, 1.854, 18.663], [-1.09, 1.853, 18.626], [-5.394, 1.852, 18.626], [-11.87, 1.811, 20.121], [-3.242, 1.811, 20.075], [-7.57, 1.811, 20.121], [-11.872, 4.464, 20.12], [-3.242, 4.467, 20.083], [-7.568, 4.465, 20.119], [-9.72, 3.135, 20.846], [-1.073, 3.131, 20.746], [-5.412, 3.131, 20.746], [-9.72, 0.528, 20.835], [-1.084, 0.531, 20.765], [-5.401, 0.531, 20.765]]}}], "notes_on_the_results": {"notes": ["at electron barriers under 0.37 eV the Fermi level is inside r²SCAN's own conduction band, whose electrons may hold the barrier up"]}, "run_times": ["structure search with the learned potential PET-MAD, 4 runs (98 to 228 atoms): 412 to 800 s each on 16 vCPUs (AMD EPYC, Intel Xeon).", "r²SCAN relaxation in our DFT code, 2 runs (216 to 228 atoms): 543 to 619 s each on 16 vCPUs (AMD EPYC).", "r²SCAN single point in our DFT code (228 atoms): 366 s on 60 vCPUs (AMD EPYC).", "r²SCAN single point in our DFT code (216 atoms): 270 s on 60 vCPUs (AMD EPYC)."]}